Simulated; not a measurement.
{"formula": "HgSe", "space_group": "F-43m", "property": "sound speeds, the Debye temperature, and rough estimates of the thermal conductivity", "method": {"name": "Christoffel's equation for sound, starting from the crystal as relaxed in RPBE", "program": "dft", "run_in": "RPBE", "by_quantity": ["Debye temperature, longitudinal speed of sound, transverse speed of sound: RPBE, from the elastic constants"], "in_general": "The elastic constants, from strained cells in the ground state's own method, give the speeds and the Debye temperature. Cahill's model gives the conductivity of a glass, and Slack's formula a rough one for the crystal, with no scattering calculated and the anharmonicity guessed from Poisson's ratio. In our test on 51 measured crystals, with r²SCAN's elastic constants, Slack's was typically off by a factor of 2.6, either way. The ground state's own program gives the stresses. Our own scripts fit the elastic constants to them, and apply the published formulas."}, "values": {"longitudinal_sound_speed_of_a_polycrystal_in_km/s": 2.74, "shear_sound_speed_of_a_polycrystal_in_km/s": 1.38, "Debye_mean_of_the_sound_speeds_in_km/s": 1.52, "highest_sound_speed_in_any_direction_in_km/s": 2.96, "lowest_sound_speed_in_any_direction_in_km/s": 1.02, "acoustic_impedance_of_a_polycrystal_in_MRayl": 19.8, "Debye_temperature_from_the_elastic_constants_in_K": 142, "least_lattice_thermal_conductivity_at_300_K_by_Cahill's_model_in_W/(m_K)": 0.3, "lattice_thermal_conductivity_at_300_K_by_Slack's_formula_in_W/(m_K)": null}, "structure": {"cell": {"a": 6.354}, "sites": [["Hg", "4a", 0, 0, 0], ["Se", "4c", 0.25, 0.25, 0.25]], "relaxed_in": "RPBE", "starting_structure": "a measured one from the Crystallography Open Database"}, "notes_on_the_results": {"notes": ["Sound, from the elastic constants by the DFT code's RPBE: in a polycrystal 2.74 km/s lengthwise and 1.38 in shear, from a bulk modulus of 35.9 GPa, a shear modulus of 13.7 GPa and a density of 7.24 g/cm³. Its acoustic impedance is 19.8 MRayl.", "The three waves' speeds in km/s are 2.52, 1.69 and 1.69 along a. Over all directions they range from 1.02 to 2.96.", "Debye temperature: 142 K, from a mean speed of 1.52 km/s, which is over the single crystal's directions and weights the slowest waves most.", "Cahill's model gives 0.30 W/(m K) at 300 K for the conductivity that its lattice would have as a glass, which is roughly the least that it could have.", "In RPBE it is a metal, whose electrons carry and scatter heat, so Slack's estimate is left out."]}, "run_times": {"this_calculation": ["RPBE relaxation in a fixed cell for the elastic constants, 2 runs (2 atoms, 18×18×18 k-mesh, 3 steps): 17 to 18 s each on 16 vCPUs (Intel Xeon)."]}}